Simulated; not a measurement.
{"material": "amorphous Y₀.₆P₀.₄O₁.₉ on 4H-SiC", "family": "amorphous insulators on GaN and silicon carbide", "design": {"channel": "4H-SiC", "host": "Y", "guest": "P", "share": 0.4, "nitrogen": 0}, "what": "one periodic stack of amorphous Y₀.₆P₀.₄O₁.₉ and 4H-SiC(0001), with two interfaces", "formula": "Y19C120H24O73P13Si120", "method": "Quenched from the melt with the learned potential PET-MAD, and partly relaxed in r²SCAN with the channel's inner planes held. The barriers use this stack's line-up, HSE06 edges for the channel, and dielectric-dependent PBE0 edges for the vibrating glass. The channel is two mirrored halves, whose backs are capped with hydrogen and face each other across a gap.", "check_against_measurements": {"summary": "Barriers for holes were compared with 18 photoemission values from three groups, mostly of simple oxides on GaN. A change of insulator within one group's values was 0.63 eV off, against 1.03 eV for predicting no change, but among the metal oxides alone it was hardly better than predicting no change. Barriers for electrons failed the same check (1.6 eV off, no better than no change), and oxynitrides, the interface's own dipole and the other properties are unchecked.", "properties": {"barrier for holes": {"bar": "missed, with an error in a change of 0.63 eV, where 0.5 was allowed and predicting no change gives 1.03", "least_change_taken_as_resolved": "0.65 eV"}}, "failed": {"barrier for electrons": "an error in a change of 1.63 eV, against a bar of 0.50 and 1.60 for predicting no change"}}, "known_limit": "Against 12 measured cases on GaN and SiC, ten of this method's conduction edges were within about 0.8 eV, as often high as low. MgO's was about 3 eV too low, and that of an oxide of Al and Ti 1.5 eV too high. So a change in the barrier for electrons between insulators was no better than predicting none.", "caveats": ["By our own rule, a cell is partly crystallised if its cations' strongest Bragg peak is over half a perfect crystal's. Glassy ones have 0.15 to 0.4 of it, and some lie between.", "The hybrid's gaps of these glasses can miss those of real films by about 2 eV either way. Silica's is 9.9 eV against a measured 8.9 (Afanas'ev and Stesmans, 2000), and MgO's barriers on GaN are 2.3 eV for holes and 0.1 for electrons, against a measured 1.2 and 2.8 (Supardan and colleagues, 2019)."], "quench_ps": 13.8, "partly_crystallised": false, "strongest_bragg_peak_of_the_cations": 0.26, "barriers_ev": {"electrons": 2.128, "holes": 2.194}, "r2scan_gap_at_one_k_point_ev": 0.065, "largest_force_left_ev_angstrom": 0.102, "structure_from_learned_potential": {"lattice_angstrom": [[9.228, 5.328, 0.0], [-9.228, 5.328, 0.0], [0.0, 0.0, 44.829]], "sites_fractional": [["Si", 0.9953, 0.4987, 0.6123], ["Si", 0.1647, 0.8328, 0.6093], ["Si", 0.9956, 0.0014, 0.6132], ["Si", 0.165, 0.3357, 0.6132], ["Si", 0.3286, 0.6679, 0.6123], ["Si", 0.3299, 0.1639, 0.6092], ["Si", 0.4955, 0.5012, 0.6125], ["Si", 0.6616, 0.8355, 0.6115], ["Si", 0.4971, 0.9997, 0.6069], ["Si", 0.6663, 0.3323, 0.6133], ["Si", 0.8318, 0.6704, 0.6127], ["Si", 0.8309, 0.1666, 0.6124], ["C", 0.1621, 0.666, 0.5971], ["C", 0.3299, 0.9993, 0.595], ["C", 0.1642, 0.1673, 0.5984], ["C", 0.331, 0.501, 0.5979], ["C", 0.4955, 0.8325, 0.5965], ["C", 0.4981, 0.3334, 0.5988], ["C", 0.6633, 0.6669, 0.5983], ["C", 0.8315, 0.0004, 0.5975], ["C", 0.6649, 0.1676, 0.5968], ["C", 0.8294, 0.501, 0.5982], ["C", 0.9988, 0.8361, 0.5981], ["C", 0.9985, 0.3333, 0.598], ["Si", 0.1656, 0.6661, 0.5552], ["Si", 0.3324, 0.9997, 0.5537], ["Si", 0.1657, 0.1669, 0.5556], ["Si", 0.3328, 0.5001, 0.5557], ["Si", 0.4993, 0.8327, 0.5548], ["Si", 0.5001, 0.3339, 0.5557], ["Si", 0.6659, 0.6664, 0.5558], ["Si", 0.8333, 0.0002, 0.5556], ["Si", 0.6672, 0.1675, 0.555], ["Si", 0.8326, 0.5001, 0.5559], ["Si", 0.9993, 0.8336, 0.5555], ["Si", 0.9999, 0.3333, 0.5559], ["C", 0.1667, 0.5, 0.5412], ["C", 0.3333, 0.8333, 0.5412], ["C", 0.1667, 1.0, 0.5412], ["C", 0.3333, 0.3333, 0.5412], ["C", 0.5, 0.6667, 0.5412], ["C", 0.5, 0.1667, 0.5412], ["C", 0.6667, 0.5, 0.5412], ["C", 0.8333, 0.8333, 0.5412], ["C", 0.6667, 1.0, 0.5412], ["C", 0.8333, 0.3333, 0.5412], ["C", 0.0, 0.6667, 0.5412], ["C", 0.0, 0.1667, 0.5412], ["Si", 0.1667, 0.5, 0.499], ["Si", 0.3333, 0.8333, 0.499], ["Si", 0.1667, 1.0, 0.499], ["Si", 0.3333, 0.3333, 0.499], ["Si", 0.5, 0.6667, 0.499], ["Si", 0.5, 0.1667, 0.499], ["Si", 0.6667, 0.5, 0.499], ["Si", 0.8333, 0.8333, 0.499], ["Si", 0.6667, 1.0, 0.499], ["Si", 0.8333, 0.3333, 0.499], ["Si", 0.0, 0.6667, 0.499], ["Si", 0.0, 0.1667, 0.499], ["C", 0.1667, 0.6667, 0.4849], ["C", 0.3333, 0.0, 0.4849], ["C", 0.1667, 0.1667, 0.4849], ["C", 0.3333, 0.5, 0.4849], ["C", 0.5, 0.8333, 0.4849], ["C", 0.5, 0.3333, 0.4849], ["C", 0.6667, 0.6667, 0.4849], ["C", 0.8333, 0.0, 0.4849], ["C", 0.6667, 0.1667, 0.4849], ["C", 0.8333, 0.5, 0.4849], ["C", 0.0, 0.8333, 0.4849], ["C", 0.0, 0.3333, 0.4849], ["Si", 0.1667, 0.6667, 0.4428], ["Si", 0.3333, 0.0, 0.4428], ["Si", 0.1667, 0.1667, 0.4428], ["Si", 0.3333, 0.5, 0.4428], ["Si", 0.5, 0.8333, 0.4428], ["Si", 0.5, 0.3333, 0.4428], ["Si", 0.6667, 0.6667, 0.4428], ["Si", 0.8333, 0.0, 0.4428], ["Si", 0.6667, 0.1667, 0.4428], ["Si", 0.8333, 0.5, 0.4428], ["Si", 0.0, 0.8333, 0.4428], ["Si", 0.0, 0.3333, 0.4428], ["C", 1.0, 0.5, 0.4289], ["C", 0.1667, 0.8333, 0.4289], ["C", 0.0, 0.0, 0.4289], ["C", 0.1667, 0.3333, 0.4289], ["C", 0.3333, 0.6667, 0.4289], ["C", 0.3333, 0.1667, 0.4289], ["C", 0.5, 0.5, 0.4289], ["C", 0.6667, 0.8333, 0.4289], ["C", 0.5, 1.0, 0.4289], ["C", 0.6667, 0.3333, 0.4289], ["C", 0.8333, 0.6667, 0.4289], ["C", 0.8333, 0.1667, 0.4289], ["Si", 1.0, 0.5, 0.3866], ["Si", 0.1667, 0.8333, 0.3866], ["Si", 0.0, 0.0, 0.3866], ["Si", 0.1667, 0.3333, 0.3866], ["Si", 0.3333, 0.6667, 0.3866], ["Si", 0.3333, 0.1667, 0.3866], ["Si", 0.5, 0.5, 0.3866], ["Si", 0.6667, 0.8333, 0.3866], ["Si", 0.5, 1.0, 0.3866], ["Si", 0.6667, 0.3333, 0.3866], ["Si", 0.8333, 0.6667, 0.3866], ["Si", 0.8333, 0.1667, 0.3866], ["C", 0.1667, 0.6667, 0.3726], ["C", 0.3333, 0.0, 0.3726], ["C", 0.1667, 0.1667, 0.3726], ["C", 0.3333, 0.5, 0.3726], ["C", 0.5, 0.8333, 0.3726], ["C", 0.5, 0.3333, 0.3726], ["C", 0.6667, 0.6667, 0.3726], ["C", 0.8333, 0.0, 0.3726], ["C", 0.6667, 0.1667, 0.3726], ["C", 0.8333, 0.5, 0.3726], ["C", 0.0, 0.8333, 0.3726], ["C", 0.0, 0.3333, 0.3726], ["H", 0.1667, 0.6667, 0.3487], ["H", 0.3333, 0.0, 0.3487], ["H", 0.1667, 0.1667, 0.3487], ["H", 0.3333, 0.5, 0.3487], ["H", 0.5, 0.8333, 0.3487], ["H", 0.5, 0.3333, 0.3487], ["H", 0.6667, 0.6667, 0.3487], ["H", 0.8333, 0.0, 0.3487], ["H", 0.6667, 0.1667, 0.3487], ["H", 0.8333, 0.5, 0.3487], ["H", 0.0, 0.8333, 0.3487], ["H", 0.0, 0.3333, 0.3487], ["Si", 0.0025, 0.5019, 0.0017], ["Si", 0.1703, 0.8424, 0.9964], ["Si", 0.0022, 0.0029, 0.9985], ["Si", 0.1661, 0.3355, 0.0009], ["Si", 0.3398, 0.6756, 0.9963], ["Si", 0.335, 0.1689, 0.9997], ["Si", 0.5043, 0.4996, 0.998], ["Si", 0.6672, 0.8348, 0.9987], ["Si", 0.504, 0.0066, 0.0005], ["Si", 0.6722, 0.3375, 0.9998], ["Si", 0.841, 0.6714, 0.9994], ["Si", 0.8357, 0.1704, 0.0023], ["C", 0.1703, 0.6719, 0.012], ["C", 0.3354, 0.0033, 0.0142], ["C", 0.1682, 0.1704, 0.0141], ["C", 0.3361, 0.5039, 0.0119], ["C", 0.5027, 0.8369, 0.014], ["C", 0.5027, 0.3352, 0.0141], ["C", 0.6693, 0.6685, 0.0133], ["C", 0.8342, 0.0016, 0.0136], ["C", 0.6708, 0.1711, 0.0152], ["C", 0.8377, 0.5038, 0.0147], ["C", 0.0041, 0.8383, 0.0139], ["C", 0.0024, 0.3361, 0.0162], ["Si", 0.1679, 0.6686, 0.0549], ["Si", 0.333, 0.0001, 0.0556], ["Si", 0.1669, 0.1671, 0.0558], ["Si", 0.3343, 0.5012, 0.0549], ["Si", 0.5002, 0.8334, 0.0555], ["Si", 0.5003, 0.3337, 0.0556], ["Si", 0.667, 0.6669, 0.0553], ["Si", 0.8331, 0.9994, 0.0557], ["Si", 0.667, 0.1673, 0.0564], ["Si", 0.834, 0.5008, 0.0561], ["Si", 0.0012, 0.8343, 0.0554], ["Si", 0.0005, 0.3338, 0.0571], ["C", 0.1667, 0.5, 0.0701], ["C", 0.3333, 0.8333, 0.0701], ["C", 0.1667, 1.0, 0.0701], ["C", 0.3333, 0.3333, 0.0701], ["C", 0.5, 0.6667, 0.0701], ["C", 0.5, 0.1667, 0.0701], ["C", 0.6667, 0.5, 0.0701], ["C", 0.8333, 0.8333, 0.0701], ["C", 0.6667, 1.0, 0.0701], ["C", 0.8333, 0.3333, 0.0701], ["C", 0.0, 0.6667, 0.0701], ["C", 0.0, 0.1667, 0.0701], ["Si", 0.1667, 0.5, 0.1123], ["Si", 0.3333, 0.8333, 0.1123], ["Si", 0.1667, 1.0, 0.1123], ["Si", 0.3333, 0.3333, 0.1123], ["Si", 0.5, 0.6667, 0.1123], ["Si", 0.5, 0.1667, 0.1123], ["Si", 0.6667, 0.5, 0.1123], ["Si", 0.8333, 0.8333, 0.1123], ["Si", 0.6667, 1.0, 0.1123], ["Si", 0.8333, 0.3333, 0.1123], ["Si", 0.0, 0.6667, 0.1123], ["Si", 0.0, 0.1667, 0.1123], ["C", 0.1667, 0.6667, 0.1264], ["C", 0.3333, 0.0, 0.1264], ["C", 0.1667, 0.1667, 0.1264], ["C", 0.3333, 0.5, 0.1264], ["C", 0.5, 0.8333, 0.1264], ["C", 0.5, 0.3333, 0.1264], ["C", 0.6667, 0.6667, 0.1264], ["C", 0.8333, 0.0, 0.1264], ["C", 0.6667, 0.1667, 0.1264], ["C", 0.8333, 0.5, 0.1264], ["C", 0.0, 0.8333, 0.1264], ["C", 0.0, 0.3333, 0.1264], ["Si", 0.1667, 0.6667, 0.1685], ["Si", 0.3333, 0.0, 0.1685], ["Si", 0.1667, 0.1667, 0.1685], ["Si", 0.3333, 0.5, 0.1685], ["Si", 0.5, 0.8333, 0.1685], ["Si", 0.5, 0.3333, 0.1685], ["Si", 0.6667, 0.6667, 0.1685], ["Si", 0.8333, 0.0, 0.1685], ["Si", 0.6667, 0.1667, 0.1685], ["Si", 0.8333, 0.5, 0.1685], ["Si", 0.0, 0.8333, 0.1685], ["Si", 0.0, 0.3333, 0.1685], ["C", 1.0, 0.5, 0.1824], ["C", 0.1667, 0.8333, 0.1824], ["C", 0.0, 0.0, 0.1824], ["C", 0.1667, 0.3333, 0.1824], ["C", 0.3333, 0.6667, 0.1824], ["C", 0.3333, 0.1667, 0.1824], ["C", 0.5, 0.5, 0.1824], ["C", 0.6667, 0.8333, 0.1824], ["C", 0.5, 1.0, 0.1824], ["C", 0.6667, 0.3333, 0.1824], ["C", 0.8333, 0.6667, 0.1824], ["C", 0.8333, 0.1667, 0.1824], ["Si", 1.0, 0.5, 0.2247], ["Si", 0.1667, 0.8333, 0.2247], ["Si", 0.0, 0.0, 0.2247], ["Si", 0.1667, 0.3333, 0.2247], ["Si", 0.3333, 0.6667, 0.2247], ["Si", 0.3333, 0.1667, 0.2247], ["Si", 0.5, 0.5, 0.2247], ["Si", 0.6667, 0.8333, 0.2247], ["Si", 0.5, 1.0, 0.2247], ["Si", 0.6667, 0.3333, 0.2247], ["Si", 0.8333, 0.6667, 0.2247], ["Si", 0.8333, 0.1667, 0.2247], ["C", 0.1667, 0.6667, 0.2387], ["C", 0.3333, 0.0, 0.2387], ["C", 0.1667, 0.1667, 0.2387], ["C", 0.3333, 0.5, 0.2387], ["C", 0.5, 0.8333, 0.2387], ["C", 0.5, 0.3333, 0.2387], ["C", 0.6667, 0.6667, 0.2387], ["C", 0.8333, 0.0, 0.2387], ["C", 0.6667, 0.1667, 0.2387], ["C", 0.8333, 0.5, 0.2387], ["C", 0.0, 0.8333, 0.2387], ["C", 0.0, 0.3333, 0.2387], ["H", 0.1667, 0.6667, 0.2626], ["H", 0.3333, 0.0, 0.2626], ["H", 0.1667, 0.1667, 0.2626], ["H", 0.3333, 0.5, 0.2626], ["H", 0.5, 0.8333, 0.2626], ["H", 0.5, 0.3333, 0.2626], ["H", 0.6667, 0.6667, 0.2626], ["H", 0.8333, 0.0, 0.2626], ["H", 0.6667, 0.1667, 0.2626], ["H", 0.8333, 0.5, 0.2626], ["H", 0.0, 0.8333, 0.2626], ["H", 0.0, 0.3333, 0.2626], ["O", 0.3233, 0.129, 0.6473], ["O", 0.4929, 0.0757, 0.9077], ["O", 0.9231, 0.5335, 0.8946], ["Y", 0.6556, 0.1229, 0.68], ["O", 0.4582, 0.2837, 0.8306], ["O", 0.3281, 0.2317, 0.9021], ["P", 0.3456, 0.1943, 0.806], ["O", 0.9854, 0.332, 0.9191], ["O", 0.1032, 0.4315, 0.8703], ["Y", 0.511, 0.2819, 0.9323], ["O", 0.9256, 0.2652, 0.8216], ["Y", 0.0448, 0.6329, 0.7483], ["O", 0.5155, 0.91, 0.8136], ["O", 0.4883, 0.8763, 0.8804], ["Y", 0.6473, 0.2346, 0.812], ["O", 0.0908, 0.8633, 0.7538], ["O", 0.8742, 0.3528, 0.7443], ["O", 0.1695, 0.3348, 0.6496], ["O", 0.0268, 0.5885, 0.7022], ["P", 0.7419, 0.375, 0.7407], ["O", 0.9724, 0.0107, 0.7624], ["O", 0.6513, 0.8401, 0.6471], ["O", 0.6804, 0.3404, 0.9645], ["O", 0.3672, 0.571, 0.8596], ["O", 0.3945, 0.086, 0.7961], ["O", 0.6359, 0.6127, 0.8471], ["Y", 0.9508, 0.9649, 0.8129], ["O", 0.8227, 0.9551, 0.8537], ["Y", 0.8331, 0.6179, 0.8561], ["O", 0.9932, 0.9438, 0.7096], ["O", 0.0517, 0.7943, 0.9006], ["O", 0.0072, 0.4982, 0.7921], ["O", 0.5144, 0.8503, 0.7587], ["O", 0.4838, 0.4914, 0.6494], ["O", 0.2082, 0.1275, 0.7339], ["O", 0.7825, 0.4096, 0.8421], ["Y", 0.2315, 0.8682, 0.8195], ["O", 0.1329, 0.3337, 0.9639], ["P", 0.4865, 0.5018, 0.6846], ["P", 0.3527, 0.7102, 0.7595], ["O", 0.8594, 0.1963, 0.9654], ["O", 0.3518, 0.2987, 0.7827], ["O", 0.9912, 0.4985, 0.6483], ["O", 0.3575, 0.6973, 0.9608], ["O", 0.6207, 0.1316, 0.8579], ["O", 0.4082, 0.3455, 0.6973], ["O", 0.8159, 0.1622, 0.6479], ["Y", 0.9035, 0.1658, 0.7398], ["O", 0.3177, 0.6696, 0.6475], ["O", 0.6781, 0.304, 0.7097], ["P", 0.8278, 0.9707, 0.8891], ["O", 0.8032, 0.5392, 0.737], ["O", 0.9919, 0.7966, 0.8252], ["O", 0.7006, 0.8542, 0.7974], ["Y", 0.691, 0.6599, 0.9354], ["O", 0.3987, 0.5656, 0.6978], ["P", 0.3325, 0.9927, 0.6597], ["Y", 0.7918, 0.8513, 0.6804], ["O", 0.1931, 0.4605, 0.8187], ["O", 0.6692, 0.3249, 0.6495], ["O", 0.7588, 0.025, 0.7053], ["Y", 0.5815, 0.777, 0.8473], ["O", 0.839, 0.6869, 0.6489], ["O", 0.1755, 0.8627, 0.9611], ["O", 0.3749, 0.586, 0.7684], ["Y", 0.1546, 0.0213, 0.9294], ["O", 0.348, 0.9878, 0.8592], ["O", 0.6203, 0.482, 0.9023], ["O", 0.2094, 0.6784, 0.8459], ["O", 0.0077, 0.0126, 0.9631], ["O", 0.5135, 0.4938, 0.9619], ["Y", 0.4444, 0.4042, 0.87], ["O", 0.7128, 0.0833, 0.7781], ["O", 0.2634, 0.7468, 0.7811], ["O", 0.19, 0.0984, 0.8184], ["P", 0.9937, 0.3322, 0.9516], ["O", 0.1952, 0.8591, 0.6473], ["Y", 0.8677, 0.3044, 0.8746], ["P", 0.6138, 0.9264, 0.7873], ["O", 0.7846, 0.082, 0.8972], ["O", 0.2733, 0.682, 0.7299], ["P", 0.4853, 0.0197, 0.8756], ["P", 0.0409, 0.3817, 0.8011], ["Y", 0.8247, 0.5173, 0.6796], ["O", 0.6629, 0.8309, 0.9622], ["O", 0.3296, 0.1706, 0.9637], ["P", 0.2157, 0.541, 0.85], ["O", 0.9945, 0.0056, 0.6498], ["O", 0.9727, 0.0, 0.8998], ["O", 0.6402, 0.3154, 0.7669], ["O", 0.9991, 0.4716, 0.9649], ["P", 0.0708, 0.983, 0.7404], ["Y", 0.1745, 0.5288, 0.6815], ["Y", 0.1636, 0.1728, 0.6822], ["O", 0.6472, 0.5958, 0.6931], ["P", 0.0636, 0.661, 0.9077], ["O", 0.1058, 0.3026, 0.7118], ["Y", 0.516, 0.8797, 0.9335], ["Y", 0.2941, 0.3762, 0.7439], ["O", 0.699, 0.8175, 0.8988], ["O", 0.0785, 0.3126, 0.7749], ["O", 0.4718, 0.0009, 0.6446], ["O", 0.3635, 0.0071, 0.6919], ["O", 0.8499, 0.671, 0.9638], ["O", 0.5182, 0.0225, 0.9651]]}, "structure_after_r2scan": {"lattice_angstrom": [[9.228, 5.328, 0.0], [-9.228, 5.328, 0.0], [0.0, 0.0, 44.829]], "sites_fractional": [["Si", 0.9971, 0.4973, 0.6121], ["Si", 0.165, 0.8305, 0.6091], ["Si", 0.995, 0.9978, 0.6128], ["Si", 0.1654, 0.3323, 0.6131], ["Si", 0.3293, 0.665, 0.6124], ["Si", 0.3307, 0.1613, 0.6091], ["Si", 0.4963, 0.4974, 0.6123], ["Si", 0.6621, 0.8343, 0.6117], ["Si", 0.497, 0.9971, 0.6066], ["Si", 0.6664, 0.3295, 0.613], ["Si", 0.8323, 0.6662, 0.6126], ["Si", 0.8324, 0.1654, 0.6121], ["C", 0.1629, 0.6642, 0.597], ["C", 0.3301, 0.9972, 0.5949], ["C", 0.1644, 0.1642, 0.5984], ["C", 0.3315, 0.4982, 0.598], ["C", 0.4957, 0.8301, 0.5965], ["C", 0.4982, 0.3306, 0.5985], ["C", 0.6636, 0.6648, 0.5985], ["C", 0.8313, 0.9982, 0.5973], ["C", 0.665, 0.1646, 0.5968], ["C", 0.83, 0.4982, 0.598], ["C", 0.9985, 0.8327, 0.5979], ["C", 0.9994, 0.3316, 0.5978], ["Si", 0.1659, 0.6659, 0.5552], ["Si", 0.3326, 0.9995, 0.5537], ["Si", 0.1659, 0.1666, 0.5556], ["Si", 0.333, 0.4998, 0.5559], ["Si", 0.4995, 0.8322, 0.5549], ["Si", 0.5002, 0.3334, 0.5556], ["Si", 0.6661, 0.6663, 0.556], ["Si", 0.8334, 0.0, 0.5556], ["Si", 0.6674, 0.1671, 0.555], ["Si", 0.8328, 0.4998, 0.5559], ["Si", 0.9995, 0.8331, 0.5555], ["Si", 0.0003, 0.3332, 0.5558], ["C", 0.1667, 0.5, 0.5412], ["C", 0.3333, 0.8333, 0.5412], ["C", 0.1667, 1.0, 0.5412], ["C", 0.3333, 0.3333, 0.5412], ["C", 0.5, 0.6667, 0.5412], ["C", 0.5, 0.1667, 0.5412], ["C", 0.6667, 0.5, 0.5412], ["C", 0.8333, 0.8333, 0.5412], ["C", 0.6667, 1.0, 0.5412], ["C", 0.8333, 0.3333, 0.5412], ["C", 0.0, 0.6667, 0.5412], ["C", 0.0, 0.1667, 0.5412], ["Si", 0.1667, 0.5, 0.499], ["Si", 0.3333, 0.8333, 0.499], ["Si", 0.1667, 1.0, 0.499], ["Si", 0.3333, 0.3333, 0.499], ["Si", 0.5, 0.6667, 0.499], ["Si", 0.5, 0.1667, 0.499], ["Si", 0.6667, 0.5, 0.499], ["Si", 0.8333, 0.8333, 0.499], ["Si", 0.6667, 1.0, 0.499], ["Si", 0.8333, 0.3333, 0.499], ["Si", 0.0, 0.6667, 0.499], ["Si", 0.0, 0.1667, 0.499], ["C", 0.1667, 0.6667, 0.4849], ["C", 0.3333, 0.0, 0.4849], ["C", 0.1667, 0.1667, 0.4849], ["C", 0.3333, 0.5, 0.4849], ["C", 0.5, 0.8333, 0.4849], ["C", 0.5, 0.3333, 0.4849], ["C", 0.6667, 0.6667, 0.4849], ["C", 0.8333, 0.0, 0.4849], ["C", 0.6667, 0.1667, 0.4849], ["C", 0.8333, 0.5, 0.4849], ["C", 0.0, 0.8333, 0.4849], ["C", 0.0, 0.3333, 0.4849], ["Si", 0.1667, 0.6667, 0.4428], ["Si", 0.3333, 0.0, 0.4428], ["Si", 0.1667, 0.1667, 0.4428], ["Si", 0.3333, 0.5, 0.4428], ["Si", 0.5, 0.8333, 0.4428], ["Si", 0.5, 0.3333, 0.4428], ["Si", 0.6667, 0.6667, 0.4428], ["Si", 0.8333, 0.0, 0.4428], ["Si", 0.6667, 0.1667, 0.4428], ["Si", 0.8333, 0.5, 0.4428], ["Si", 0.0, 0.8333, 0.4428], ["Si", 0.0, 0.3333, 0.4428], ["C", 1.0, 0.5, 0.4289], ["C", 0.1667, 0.8333, 0.4289], ["C", 0.0, 0.0, 0.4289], ["C", 0.1667, 0.3333, 0.4289], ["C", 0.3333, 0.6667, 0.4289], ["C", 0.3333, 0.1667, 0.4289], ["C", 0.5, 0.5, 0.4289], ["C", 0.6667, 0.8333, 0.4289], ["C", 0.5, 1.0, 0.4289], ["C", 0.6667, 0.3333, 0.4289], ["C", 0.8333, 0.6667, 0.4289], ["C", 0.8333, 0.1667, 0.4289], ["Si", 1.0, 0.5, 0.3866], ["Si", 0.1667, 0.8333, 0.3866], ["Si", 0.0, 0.0, 0.3866], ["Si", 0.1667, 0.3333, 0.3866], ["Si", 0.3333, 0.6667, 0.3866], ["Si", 0.3333, 0.1667, 0.3866], ["Si", 0.5, 0.5, 0.3866], ["Si", 0.6667, 0.8333, 0.3866], ["Si", 0.5, 1.0, 0.3866], ["Si", 0.6667, 0.3333, 0.3866], ["Si", 0.8333, 0.6667, 0.3866], ["Si", 0.8333, 0.1667, 0.3866], ["C", 0.1667, 0.6667, 0.3726], ["C", 0.3333, 0.0, 0.3726], ["C", 0.1667, 0.1667, 0.3726], ["C", 0.3333, 0.5, 0.3726], ["C", 0.5, 0.8333, 0.3726], ["C", 0.5, 0.3333, 0.3726], ["C", 0.6667, 0.6667, 0.3726], ["C", 0.8333, 0.0, 0.3726], ["C", 0.6667, 0.1667, 0.3726], ["C", 0.8333, 0.5, 0.3726], ["C", 0.0, 0.8333, 0.3726], ["C", 0.0, 0.3333, 0.3726], ["H", 0.1667, 0.6667, 0.3487], ["H", 0.3333, 0.0, 0.3487], ["H", 0.1667, 0.1667, 0.3487], ["H", 0.3333, 0.5, 0.3487], ["H", 0.5, 0.8333, 0.3487], ["H", 0.5, 0.3333, 0.3487], ["H", 0.6667, 0.6667, 0.3487], ["H", 0.8333, 0.0, 0.3487], ["H", 0.6667, 0.1667, 0.3487], ["H", 0.8333, 0.5, 0.3487], ["H", 0.0, 0.8333, 0.3487], ["H", 0.0, 0.3333, 0.3487], ["Si", 0.001, 0.4992, 0.0012], ["Si", 0.1717, 0.8398, 0.997], ["Si", 0.0041, 0.0028, 0.9979], ["Si", 0.1653, 0.334, 0.0006], ["Si", 0.3397, 0.674, 0.9965], ["Si", 0.3354, 0.1679, 0.9991], ["Si", 0.5024, 0.5007, 0.9981], ["Si", 0.67, 0.8323, 0.998], ["Si", 0.5048, 0.0063, 0.9992], ["Si", 0.6714, 0.34, 0.9994], ["Si", 0.8413, 0.6707, 0.9993], ["Si", 0.8352, 0.1686, 0.0025], ["C", 0.1681, 0.6678, 0.0125], ["C", 0.3356, 0.0004, 0.014], ["C", 0.168, 0.1687, 0.0136], ["C", 0.3331, 0.5016, 0.0124], ["C", 0.5029, 0.8358, 0.0134], ["C", 0.5, 0.3333, 0.0141], ["C", 0.6681, 0.6661, 0.0136], ["C", 0.8335, 0.999, 0.0135], ["C", 0.6688, 0.1698, 0.0145], ["C", 0.8369, 0.5021, 0.0146], ["C", 0.0031, 0.8359, 0.0141], ["C", 0.0012, 0.334, 0.0162], ["Si", 0.1678, 0.668, 0.0552], ["Si", 0.334, 0.0004, 0.0556], ["Si", 0.1674, 0.1673, 0.0556], ["Si", 0.334, 0.501, 0.0552], ["Si", 0.501, 0.8342, 0.0553], ["Si", 0.5003, 0.3339, 0.0557], ["Si", 0.6674, 0.6669, 0.0555], ["Si", 0.8336, 0.9994, 0.0557], ["Si", 0.6669, 0.1676, 0.0562], ["Si", 0.8343, 0.5009, 0.0561], ["Si", 0.0016, 0.8345, 0.0556], ["Si", 0.0007, 0.3339, 0.0571], ["C", 0.1667, 0.5, 0.0701], ["C", 0.3333, 0.8333, 0.0701], ["C", 0.1667, 1.0, 0.0701], ["C", 0.3333, 0.3333, 0.0701], ["C", 0.5, 0.6667, 0.0701], ["C", 0.5, 0.1667, 0.0701], ["C", 0.6667, 0.5, 0.0701], ["C", 0.8333, 0.8333, 0.0701], ["C", 0.6667, 1.0, 0.0701], ["C", 0.8333, 0.3333, 0.0701], ["C", 0.0, 0.6667, 0.0701], ["C", 0.0, 0.1667, 0.0701], ["Si", 0.1667, 0.5, 0.1123], ["Si", 0.3333, 0.8333, 0.1123], ["Si", 0.1667, 1.0, 0.1123], ["Si", 0.3333, 0.3333, 0.1123], ["Si", 0.5, 0.6667, 0.1123], ["Si", 0.5, 0.1667, 0.1123], ["Si", 0.6667, 0.5, 0.1123], ["Si", 0.8333, 0.8333, 0.1123], ["Si", 0.6667, 1.0, 0.1123], ["Si", 0.8333, 0.3333, 0.1123], ["Si", 0.0, 0.6667, 0.1123], ["Si", 0.0, 0.1667, 0.1123], ["C", 0.1667, 0.6667, 0.1264], ["C", 0.3333, 0.0, 0.1264], ["C", 0.1667, 0.1667, 0.1264], ["C", 0.3333, 0.5, 0.1264], ["C", 0.5, 0.8333, 0.1264], ["C", 0.5, 0.3333, 0.1264], ["C", 0.6667, 0.6667, 0.1264], ["C", 0.8333, 0.0, 0.1264], ["C", 0.6667, 0.1667, 0.1264], ["C", 0.8333, 0.5, 0.1264], ["C", 0.0, 0.8333, 0.1264], ["C", 0.0, 0.3333, 0.1264], ["Si", 0.1667, 0.6667, 0.1685], ["Si", 0.3333, 0.0, 0.1685], ["Si", 0.1667, 0.1667, 0.1685], ["Si", 0.3333, 0.5, 0.1685], ["Si", 0.5, 0.8333, 0.1685], ["Si", 0.5, 0.3333, 0.1685], ["Si", 0.6667, 0.6667, 0.1685], ["Si", 0.8333, 0.0, 0.1685], ["Si", 0.6667, 0.1667, 0.1685], ["Si", 0.8333, 0.5, 0.1685], ["Si", 0.0, 0.8333, 0.1685], ["Si", 0.0, 0.3333, 0.1685], ["C", 1.0, 0.5, 0.1824], ["C", 0.1667, 0.8333, 0.1824], ["C", 0.0, 0.0, 0.1824], ["C", 0.1667, 0.3333, 0.1824], ["C", 0.3333, 0.6667, 0.1824], ["C", 0.3333, 0.1667, 0.1824], ["C", 0.5, 0.5, 0.1824], ["C", 0.6667, 0.8333, 0.1824], ["C", 0.5, 1.0, 0.1824], ["C", 0.6667, 0.3333, 0.1824], ["C", 0.8333, 0.6667, 0.1824], ["C", 0.8333, 0.1667, 0.1824], ["Si", 1.0, 0.5, 0.2247], ["Si", 0.1667, 0.8333, 0.2247], ["Si", 0.0, 0.0, 0.2247], ["Si", 0.1667, 0.3333, 0.2247], ["Si", 0.3333, 0.6667, 0.2247], ["Si", 0.3333, 0.1667, 0.2247], ["Si", 0.5, 0.5, 0.2247], ["Si", 0.6667, 0.8333, 0.2247], ["Si", 0.5, 1.0, 0.2247], ["Si", 0.6667, 0.3333, 0.2247], ["Si", 0.8333, 0.6667, 0.2247], ["Si", 0.8333, 0.1667, 0.2247], ["C", 0.1667, 0.6667, 0.2387], ["C", 0.3333, 0.0, 0.2387], ["C", 0.1667, 0.1667, 0.2387], ["C", 0.3333, 0.5, 0.2387], ["C", 0.5, 0.8333, 0.2387], ["C", 0.5, 0.3333, 0.2387], ["C", 0.6667, 0.6667, 0.2387], ["C", 0.8333, 0.0, 0.2387], ["C", 0.6667, 0.1667, 0.2387], ["C", 0.8333, 0.5, 0.2387], ["C", 0.0, 0.8333, 0.2387], ["C", 0.0, 0.3333, 0.2387], ["H", 0.1667, 0.6667, 0.2626], ["H", 0.3333, 0.0, 0.2626], ["H", 0.1667, 0.1667, 0.2626], ["H", 0.3333, 0.5, 0.2626], ["H", 0.5, 0.8333, 0.2626], ["H", 0.5, 0.3333, 0.2626], ["H", 0.6667, 0.6667, 0.2626], ["H", 0.8333, 0.0, 0.2626], ["H", 0.6667, 0.1667, 0.2626], ["H", 0.8333, 0.5, 0.2626], ["H", 0.0, 0.8333, 0.2626], ["H", 0.0, 0.3333, 0.2626], ["O", 0.3236, 0.1241, 0.6471], ["O", 0.5211, 0.0477, 0.9045], ["O", 0.9364, 0.5128, 0.8898], ["Y", 0.6581, 0.0958, 0.6793], ["O", 0.4557, 0.2369, 0.8303], ["O", 0.3314, 0.1813, 0.9021], ["P", 0.3438, 0.1456, 0.8059], ["O", 0.9717, 0.3153, 0.9192], ["O", 0.1079, 0.3851, 0.8708], ["Y", 0.5121, 0.2221, 0.9317], ["O", 0.9291, 0.2306, 0.8218], ["Y", 0.0402, 0.5991, 0.7494], ["O", 0.5101, 0.8506, 0.8131], ["O", 0.498, 0.8337, 0.8807], ["Y", 0.648, 0.1916, 0.8096], ["O", 0.0892, 0.8322, 0.7517], ["O", 0.8701, 0.3226, 0.7471], ["O", 0.1698, 0.3277, 0.6495], ["O", 0.0195, 0.5549, 0.7037], ["P", 0.7384, 0.3431, 0.7407], ["O", 0.9713, 0.9788, 0.7602], ["O", 0.6544, 0.8433, 0.6474], ["O", 0.676, 0.3499, 0.9641], ["O", 0.3722, 0.5268, 0.8606], ["O", 0.397, 0.0409, 0.7958], ["O", 0.6342, 0.5639, 0.8468], ["Y", 0.9523, 0.9163, 0.8097], ["O", 0.8272, 0.9094, 0.8511], ["Y", 0.8344, 0.5741, 0.8517], ["O", 0.9921, 0.9111, 0.7073], ["O", 0.0631, 0.7707, 0.9013], ["O", 0.0169, 0.4665, 0.7935], ["O", 0.5147, 0.8114, 0.7575], ["O", 0.4869, 0.4812, 0.6491], ["O", 0.2055, 0.0963, 0.7314], ["O", 0.7754, 0.3618, 0.8409], ["Y", 0.2352, 0.8237, 0.8198], ["O", 0.1293, 0.329, 0.9636], ["P", 0.4866, 0.4873, 0.6842], ["P", 0.3508, 0.6753, 0.7584], ["O", 0.8545, 0.19, 0.9657], ["O", 0.3433, 0.2477, 0.7828], ["O", 0.9956, 0.4974, 0.648], ["O", 0.3529, 0.6904, 0.961], ["O", 0.6288, 0.0789, 0.8536], ["O", 0.4047, 0.3308, 0.6967], ["O", 0.8231, 0.163, 0.6478], ["Y", 0.9037, 0.1393, 0.7402], ["O", 0.3186, 0.6654, 0.6476], ["O", 0.687, 0.2781, 0.7089], ["P", 0.8393, 0.9339, 0.8862], ["O", 0.7971, 0.5069, 0.7385], ["O", 0.9928, 0.7474, 0.8216], ["O", 0.7019, 0.8076, 0.7952], ["Y", 0.6842, 0.6128, 0.9338], ["O", 0.404, 0.5576, 0.696], ["P", 0.3328, 0.9876, 0.6596], ["Y", 0.7911, 0.8303, 0.6795], ["O", 0.1991, 0.419, 0.8193], ["O", 0.6688, 0.3193, 0.649], ["O", 0.7646, 0.0047, 0.7047], ["Y", 0.5854, 0.7312, 0.8468], ["O", 0.8378, 0.6755, 0.6488], ["O", 0.1746, 0.8497, 0.9617], ["O", 0.3692, 0.5488, 0.7672], ["Y", 0.1506, 0.9975, 0.9291], ["O", 0.3574, 0.9443, 0.859], ["O", 0.6145, 0.4278, 0.9033], ["O", 0.215, 0.6345, 0.8468], ["O", 0.0084, 0.0068, 0.9626], ["O", 0.5026, 0.4964, 0.9624], ["Y", 0.4456, 0.3557, 0.8703], ["O", 0.7095, 0.039, 0.7791], ["O", 0.2639, 0.7131, 0.7802], ["O", 0.189, 0.045, 0.8183], ["P", 0.9885, 0.3243, 0.9515], ["O", 0.1953, 0.8554, 0.6469], ["Y", 0.8709, 0.2669, 0.8723], ["P", 0.6124, 0.879, 0.7869], ["O", 0.7962, 0.0455, 0.8942], ["O", 0.2711, 0.653, 0.7291], ["P", 0.4989, 0.977, 0.8733], ["P", 0.0467, 0.3467, 0.8017], ["Y", 0.8236, 0.4991, 0.6795], ["O", 0.6657, 0.8218, 0.9618], ["O", 0.3316, 0.1605, 0.9633], ["P", 0.2211, 0.497, 0.8509], ["O", 0.991, 0.9963, 0.6493], ["O", 0.9896, 0.9759, 0.8956], ["O", 0.6275, 0.2731, 0.7651], ["O", 0.9947, 0.4648, 0.9644], ["P", 0.0692, 0.951, 0.738], ["Y", 0.1778, 0.5165, 0.6813], ["Y", 0.1587, 0.1574, 0.6812], ["O", 0.6472, 0.5752, 0.6932], ["P", 0.0717, 0.6346, 0.9058], ["O", 0.1059, 0.2799, 0.7126], ["Y", 0.5212, 0.8605, 0.9339], ["Y", 0.2926, 0.3371, 0.7449], ["O", 0.7183, 0.7809, 0.8976], ["O", 0.0803, 0.2769, 0.7752], ["O", 0.4712, 0.9959, 0.6444], ["O", 0.3592, 0.9973, 0.6918], ["O", 0.8512, 0.67, 0.9639], ["O", 0.5174, 0.0196, 0.9632]]}, "definitions": "The barrier for holes is the channel's valence edge less the insulator's, and that for electrons is the insulator's conduction edge less the channel's. By our own rule, the glass's valence edge passes over one filled level for every 20 anions, which in oxides usually puts it 0.2 to 0.7 eV under the highest, and with nitrogen can put it further. Its conduction edge passes over up to as many empty levels that are spread over fewer than ten atoms.", "run_times": ["r²SCAN and HSE06 on the channel's crystal (8 atoms): 8 s on 16 vCPUs (Intel Xeon).", "melt, quench and vibrations of the glass with PET-MAD, 6 runs (104 atoms): 1,890 to 2,633 s each on 4 vCPUs (AMD EPYC).", "r²SCAN relaxation of the glass in the DFT code, 6 runs (104 atoms): 141 to 347 s each on 16 vCPUs (AMD EPYC, Intel Xeon).", "levels of the glass in the DFT code, once with HSE06 and twice with dielectric-dependent PBE0, 6 runs (104 atoms): 183 to 404 s each on 16 vCPUs (AMD EPYC, Intel Xeon).", "melt and quench of the insulator on the channel with PET-MAD, 10 runs (273 atoms): 1,153 to 1,416 s each on 16 vCPUs (AMD EPYC).", "r²SCAN relaxation of the stack in the DFT code, 10 runs (369 atoms): 202 to 461 s each on 16 vCPUs (AMD EPYC, Intel Xeon)."]}